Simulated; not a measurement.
{"formula": "SrNi(SO4)2", "space_group": "R-3", "property": "lattice thermal conductivity", "of": {"temperature_K": 300}, "method": {"name": "the phonons' Boltzmann equation with three-phonon, four-phonon and isotope scattering but none by spins, and wave-like tunnelling between branches, on forces from r²SCAN+U", "program": "The DFT code, phono3py 4.13 and FourPhonon 1.3, with our own scripts for the force constants", "known_error": "In our test of r²SCAN near 300 K on 44 crystals that are bonded in three dimensions, it lay typically 13% above single crystals' measured values and 50% above polycrystals', and one in ten was off by a factor of 2. None of those was a metal or a magnet, or held hydrogen."}, "notes": ["The crystal is taken as perfectly ordered, and any mixing of its elements on one kind of site, as in a solid solution, would usually lower the conductivity, and greatly if their masses differ widely.", "The conductivity is a mean over directions, for the perfect lattice as it is at 0 K, whether or not that survives to this temperature.", "The force constants were fitted to the forces in 118 randomly displaced supercells, with Born charges found by perturbation theory with PBEsol+U, on the crystal as relaxed in that, with a U of 6.2 eV on Ni.", "The forces are those of the ferromagnetic state that was calculated, at 0 K. Heat that the spins carry is left out, and so is their scattering of phonons. That scattering would lower the lattice's part, above all where the spins are disordered. In our test at 300 K, MnF₂, MnO and MnTe, and NiO and Fe₂O₃ with a U, came out at 0.7 to 1.4 times their measured conductivities, but Cr₂O₃ at 3.4 times.", "The strongest bonds set the cubic forces' share, which says little of a loosely held atom.", "The carriers' medians are weighted by the heat that each mode carries, and that of the free path needn't be the product of the other two. These medians follow whichever modes still carry the heat, so more scattering can raise them.", "Branches are counted from the lowest at each wavevector.", "The phonons' mesh has 729 wavevectors, and a listed mode's share of the heat is that of all its equivalent wavevectors together. The modes nearest Γ also stand for the longer waves that the mesh misses, so their shares, and those of the lowest frequencies, depend on the mesh.", "Tunnelling between branches is in the conductivity, and is left out of the shares of the heat and of the medians.", "An element's sites are numbered in the order in which the structure lists them.", "The heat capacity and the diffusivity too are the vibrations' alone.", "Wavevectors q are in the reciprocal axes of the conventional cell.", "The remaining notes are on the crystal's structure and ground state.", "In our tests on oxides of divalent Mn or Ni, the gap in r²SCAN with a U was mostly too narrow, by up to 1.8 eV.", "r²SCAN+U can choose the wrong magnetic order, or give one to a crystal that really has none."], "caution": "The crystal's structure or ground state is in some doubt; see the notes after the results.", "structure": {"cell": {"a": 4.764, "c": 21.249}, "sites": [["Sr", "3a", 0, 0, 0], ["Ni", "3b", 0, 0, 0.5], ["S", "6c", 0, 0, 0.2459], ["O", "6c", 0, 0, 0.3158], ["O", "18f", 0.0083, 0.3002, 0.225]], "relaxed_in": "r²SCAN+U (U = 2.4 eV on Ni)", "starting_structure": "a calculated one from the Alexandria database"}, "values": {"conductivity_W_per_m_K": 2.5, "conductivity_by_axis_W_per_m_K": {"a": 2.8, "b": 2.8, "c": 1.9}, "isotopically_pure_conductivity_W_per_m_K": 2.5, "conductivity_in_100_nm_grains_W_per_m_K": 2.1, "conductivity_by_axis_within_one_100_nm_grain_W_per_m_K": {"a": 2.4, "b": 2.4, "c": 1.5}, "frequency_below_which_heat_is_carried_in_100_nm_grains_cm-1": {"50%": 85, "90%": 209}, "percent_of_heat_by_the_lowest_three_branches_in_100_nm_grains": 60, "lattice_thermal_diffusivity_mm2_per_s": 1.1, "isochoric_heat_capacity_MJ_per_m3_K": 2.35, "heat_carriers": {"median_free_path_nm": 9.7, "median_speed_km_per_s": 2.7, "median_lifetime_ps": 3.2, "percent_of_heat_capacity_that_carries_half_the_heat": 1.3}, "frequency_below_which_heat_is_carried_cm-1": {"50%": 66, "90%": 198}, "percent_of_heat_by_frequency_cm-1": {"0 to 50": 27, "50 to 100": 38, "100 to 150": 16, "150 to 200": 10, "200 to 250": 4, "250 to 300": 3, "over 300": 2}, "percent_of_heat_by_branch": {"1": 20, "2": 20, "3": 26, "4": 5, "5": 4, "6": 5, "7 to 36": 20}, "modes_that_carry_the_most_heat": [{"branch": 3, "at": "q = (1/9, 0, 0)", "equivalent_wavevectors": 6, "frequency_cm-1": 53, "speed_km_per_s": 5.7, "lifetime_ps": 7.7, "percent_of_heat": 5.8}, {"branch": 3, "at": "q = (0, 1/9, 1/3)", "equivalent_wavevectors": 6, "frequency_cm-1": 57, "speed_km_per_s": 5.2, "lifetime_ps": 8.5, "percent_of_heat": 4.3}, {"branch": 2, "at": "q = (1/9, 0, 0)", "equivalent_wavevectors": 6, "frequency_cm-1": 31, "speed_km_per_s": 3.6, "lifetime_ps": 12, "percent_of_heat": 3.4}, {"branch": 1, "at": "q = (1/9, 0, 0)", "equivalent_wavevectors": 6, "frequency_cm-1": 30, "speed_km_per_s": 3.4, "lifetime_ps": 12, "percent_of_heat": 3.3}, {"branch": 3, "at": "q = (0, 0, 1/3)", "equivalent_wavevectors": 2, "frequency_cm-1": 25, "speed_km_per_s": 4.7, "lifetime_ps": 32, "percent_of_heat": 3.0}, {"branch": 2, "at": "q = (1/9, 0, 1/3)", "equivalent_wavevectors": 6, "frequency_cm-1": 32, "speed_km_per_s": 3.0, "lifetime_ps": 17, "percent_of_heat": 2.9}, {"branch": 1, "at": "q = (1/9, 0, 1/3)", "equivalent_wavevectors": 6, "frequency_cm-1": 29, "speed_km_per_s": 2.7, "lifetime_ps": 21, "percent_of_heat": 2.9}, {"branch": 3, "at": "q = (1/9, 0, 1/3)", "equivalent_wavevectors": 6, "frequency_cm-1": 63, "speed_km_per_s": 5.7, "lifetime_ps": 4.2, "percent_of_heat": 2.5}], "heat_capacity_weighted_anharmonic_linewidth_percent_of_frequency": 2.5, "cubic_forces_at_classical_thermal_displacements_percent_of_harmonic": 12, "four_phonon_percent_of_heat_carrying_phonons_scattering": 14, "tunnelling_percent_of_conductivity": 12}, "ground_state": {"method": "r²SCAN+U", "program": "dft", "energy_above_hull_meV_per_atom": 23, "magnetic_order": "ferromagnetic", "kind_of_order_is_decided_in_this_method": false}, "notes_on_the_results": {"notes": ["The conductivity would be 16% higher without four-phonon scattering, and unchanged in the relaxation-time approximation.", "Our own correction for the longest sound waves, which phono3py's mesh samples poorly, gives 12% of the conductivity.", "The grains' walls are taken to scatter every phonon. The conductivity in grains includes 0.31 W/(m K) of tunnelling, which was calculated again with the walls' scattering added to the modes' widths. The values by axis within one grain include tunnelling.", "Tunnelling isn't calculated again for the mean values without four-phonon scattering and with one isotope of each element, but is held at 0.30 W/(m K).", "By the fitted force constants, the lowest optical mode at Γ is 103 cm⁻¹, moving the atoms mostly perpendicular to c, with 61% of its kinetic energy on Sr, 23% on O (22% on O2) and 13% on Ni; and the lowest mode of the waves that double the cell, at q = (0, 1/2, 1), is 67 cm⁻¹, moving the atoms mostly along c, with 72% of its kinetic energy on Sr and 15% on O. A mode can be low because its atoms are heavy, so these shares needn't show which atom is held most loosely.", "A separate calculation of its harmonic spectrum, by frozen waves, found no imaginary mode at its own wavevectors.", "The remaining notes are on the crystal's structure and ground state.", "The magnetic order is undecided, since the lowest states are too close to rank with confidence."]}, "run_times": {"this_property": ["Drawing of randomly displaced supercells: 3 s on 4 vCPUs (AMD EPYC).", "r²SCAN+U single point, 110 runs (spin-polarised): from 8 s (60 atoms, 3 k-points) to 23 s (60 atoms, 2×2×2 k-mesh) on 16 vCPUs (AMD EPYC), summing to 27 min.", "r²SCAN+U single point, 12 runs (36 atoms, spin-polarised): from 15 s (6 k-points) to 24 s (9 k-points) on 4 vCPUs (AMD EPYC), summing to 4.0 min.", "PBEsol+U single point, 2 runs (12 atoms, spin-polarised): 8 s (81 k-points) and 18 s (320 k-points) on 4 vCPUs (AMD EPYC).", "PBEsol+U relaxation (12 atoms, 81 k-points, spin-polarised, 6 steps): 13 s on 4 vCPUs (AMD EPYC).", "PBEsol+U single point with band energies, 2 runs (12 atoms, 320 k-points, spin-polarised): 11 s (bands at 69 k-points) and 11 s (bands at 61 k-points) on 16 vCPUs (AMD EPYC).", "PBEsol+U DFPT permittivity and Born charges with their ground state (12 atoms, 81 k-points, further k-points of its own for the field's response, spin-polarised): 17 s on 16 vCPUs (AMD EPYC).", "phono3py and FourPhonon, phonon Boltzmann transport with three-phonon scattering and randomly sampled four-phonon processes, after a fit of force constants to given forces (12 atoms, 729 three-phonon q-points): 4.2 min on 16 vCPUs (Intel Xeon).", "Together these used 8.7 vCPU-hours."]}}